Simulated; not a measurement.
{"formula": "ThMn4Al8", "space_group": "I4/mmm", "property": "plasma frequency and Fermi velocity", "method": {"name": "r²SCAN", "program": "The DFT code and BoltzTraP2 26.3.1", "known_error": "In our tests on 28 metals, its plasma frequencies missed the measured ones by 13% in the median and were mostly too high, most of all in the magnets Fe and FeSn, at 1.7 and 2.6 times the measured."}, "notes": ["BoltzTraP2 interpolated the bands from 357 irreducible k-points. The sums over the Fermi surface are at 300 K, without spin–orbit coupling. The plasma frequency is Drude's, unscreened. All electrons are taken to have one mean free path λ, which isn't calculated. Correlations that make electrons heavier are left out.", "These are the figures of the magnetic order that is given, and can change much with that order.", "The remaining notes are on the crystal's structure and ground state.", "A non-collinear magnetic order, of which none was calculated, may be lower.", "r²SCAN can give a metal moments that are too large, or that the real one lacks, and can choose the wrong order."], "structure": {"cell": {"a": 9, "c": 5.128}, "sites": [["Th", "2a", 0, 0, 0], ["Mn", "8f", 0.25, 0.25, 0.25], ["Al", "8i", 0.3463, 0, 0], ["Al", "8j", 0.2747, 0.5, 0]], "relaxed_in": "r²SCAN", "starting_structure": "a calculated one from the Materials Project"}, "values": {"plasma_frequency_eV": 2.4, "rms_fermi_velocity_1e5_m_per_s": 2.79, "resistivity_times_mean_free_path_1e-16_ohm_m2": 27.3, "lowest_plasma_frequency_eV": 2.37, "highest_plasma_frequency_eV": 2.45, "resistivity_times_mean_free_path_along_best_axis_1e-16_ohm_m2": 25.8, "resistivity_times_mean_free_path_along_worst_axis_1e-16_ohm_m2": 28.1}, "ground_state": {"method": "r²SCAN", "program": "dft", "energy_above_hull_meV_per_atom": 0, "magnetic_order": "antiferromagnetic"}, "notes_on_the_results": {"notes": ["The plasma frequency is 2.37 eV in the ab plane and 2.45 along c, with a root mean square of 2.40. On their own k-mesh, these sums have 0.45 states per eV and atom at the Fermi level.", "The resistivity times λ is 28.1 × 10⁻¹⁶ Ω m² in the ab plane and 25.8 along c, with a harmonic mean of 27.3."]}, "run_times": {"this_property": ["r²SCAN single point with band energies, 2 runs (26 atoms, 324 k-points, spin-polarised): 23 s (bands at 30 k-points) and 81 s (bands at 320 k-points) on 16 vCPUs (AMD EPYC).", "r²SCAN single point with band energies (26 atoms, 324 k-points, bands at 64 k-points, spin-polarised): 2.4 min on 4 vCPUs (AMD EPYC).", "r²SCAN single point with band energies, 4 runs (26 atoms, 324 k-points, spin-polarised): from 5 s (bands at 147 k-points) to 6 s (bands at 357 k-points) on one H100 GPU, summing to 23 s.", "BoltzTraP2, band interpolation and Boltzmann transport, 4 runs (26 atoms, 22 bands): from 3 s (357 irreducible k-points) to 5 s (64 irreducible k-points) on 4 vCPUs (AMD EPYC), summing to 16 s.", "Together these used 38 vCPU-minutes and 23 s of an H100."]}}